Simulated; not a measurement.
{"formula": "Ag2AlBS4", "space_group": "I-4", "property": "elastic stiffness", "method": {"name": "r²SCAN, from the stresses under strains of about 1% with the atoms relaxed, at 0 K", "program": "dft", "known_error": "In our tests of r²SCAN on semiconductors and insulators without moments, the bulk modulus was typically 6% from the measured one (167 crystals), and the shear modulus 4%, mostly too high (57)."}, "notes": ["The constants are the independent ones, in Voigt's notation, with x along a and y in the plane of a and b.", "The first three moduli are a polycrystal's, as Hill's means of Reuss's and Voigt's bounds, and they give the sound speeds and the Debye temperature. The hydrostatic bulk modulus is a single crystal's, in the limit of zero pressure. The minimum conductivity is Cahill's estimate of what vibrations alone would carry in the same solid fully disordered, at high temperature, and isn't the crystal's.", "An elastically stable crystal can still have unstable vibrations.", "The remaining notes are on the crystal's structure and ground state.", "r²SCAN puts Cu's and Ag's filled d levels too high, so such a compound's gap is typically 0.6 to 1.1 eV too narrow, and can close."], "structure": {"cell": {"a": 5.59, "c": 9.546}, "sites": [["Ag", "2a", 0, 0, 0], ["Ag", "2c", 0, 0.5, 0.25], ["Al", "2b", 0, 0, 0.5], ["B", "2d", 0, 0.5, 0.75], ["S", "8g", 0.1821, 0.2784, 0.6353]], "relaxed_in": "r²SCAN", "starting_structure": "a calculated one from the Alexandria database"}, "values": {"bulk_modulus_GPa": 82.8, "shear_modulus_GPa": 23.2, "young_modulus_GPa": 63.6, "poisson_ratio": 0.37, "elastically_stable": true, "elastic_constants_GPa": {"C11": 113, "C12": 69.1, "C13": 71.0, "C33": 98.3, "C44": 22.6, "C66": 37.5, "C16": 0.0}, "density_g_per_cm3": 4.25, "hydrostatic_bulk_modulus_GPa": 82.6, "bulk_modulus_bounds_GPa": [82.6, 83.0], "shear_modulus_bounds_GPa": [22.3, 24.1], "universal_anisotropy_index": 0.42, "bulk_over_shear_modulus": 3.57, "young_moduli_along_x_y_z_GPa": [56.7, 56.7, 43.0], "linear_compressibilities_along_x_y_z_per_TPa": [3.49, 3.49, 5.14], "longitudinal_sound_speed_km_per_s": 5.17, "transverse_sound_speed_km_per_s": 2.34, "mean_sound_speed_km_per_s": 2.63, "debye_temperature_K": 296, "minimum_lattice_thermal_conductivity_W_per_m_K": 0.78}, "ground_state": {"method": "r²SCAN", "program": "dft", "energy_above_hull_meV_per_atom": 28, "magnetic_order": "none"}, "run_times": {"this_property": ["r²SCAN relaxation in a fixed cell for the elastic constants, 4 runs (8 atoms, 128 k-points): from 10 s (4 steps) to 17 s (5 steps) on 16 vCPUs, summing to 54 s.", "r²SCAN relaxation in a fixed cell for the elastic constants (8 atoms, 128 k-points, 2 steps): 12 s on 4 vCPUs (AMD EPYC).", "Together these used 15 vCPU-minutes."]}}